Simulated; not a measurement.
{"formula": "CdO", "space_group": "P6_3mc", "property": "effective masses", "method": {"name": "r²SCAN without spin–orbit coupling or phonons, as the bare bands' conductivity masses, averaged over each edge's carriers at 300 K", "program": "The DFT code and BoltzTraP2 26.3.1"}, "notes": ["A carrier's mass is the harmonic mean over directions.", "The distance to the next band is the least at one k-point, among the states within 0.1 eV of the edge.", "A density-of-states mass gives the effective density of states at 300 K, and can lie under the conductivity mass where a band isn't parabolic.", "The remaining notes are on the crystal's structure and ground state.", "The gap of an oxide of Zn, Cd, In or tetravalent Sn in r²SCAN is often half the real one."], "caution": "Some of these results are doubtful; see the notes after them.", "structure": {"cell": {"a": 3.608, "c": 11.568}, "sites": [["Cd", "2a", 0, 0, 0], ["Cd", "2b", "1/3", "2/3", 0.2503], ["O", "2a", 0, 0, 0.1909], ["O", "2b", "1/3", "2/3", 0.4404]], "relaxed_in": "r²SCAN", "starting_structure": "a calculated one from the Alexandria database"}, "values": {"electron_mass_mₑ": 0.058, "electron_masses_by_direction_mₑ": {"in the ab plane": 0.054, "along c": 0.069}, "electron_density_of_states_mass_mₑ": 0.045, "effective_density_of_conduction_states_at_300_K_per_cm3": 2.4e+17, "conduction_bottom_at": "Γ", "distance_to_the_next_conduction_band_eV": 2.14, "hole_mass_mₑ": 2.0, "hole_masses_by_direction_mₑ": {"in the ab plane": 1.8, "along c": 2.6}, "hole_density_of_states_mass_mₑ": 3.0, "effective_density_of_valence_states_at_300_K_per_cm3": 1.3e+20, "valence_top_at": "Γ", "distance_to_the_next_valence_band_eV": 0.0}, "measured": ["Measured on CdO (Fm-3m): electron mass 0.3 m_e.", "Measured on CdO (Fm-3m): electron mass 0.2 m_e (300 K).", "Measured on CdO (Fm-3m): electron mass 0.14 m_e."], "ground_state": {"method": "r²SCAN", "program": "dft", "energy_above_hull_meV_per_atom": 87, "magnetic_order": "none"}, "notes_on_the_results": {"notes": ["Two bands meet at the valence top.", "The gap of these bands, 0.10 eV, is well under HSE06's with spin–orbit coupling, 1.02, so a light band's mass is probably too light.", "The remaining notes are on the crystal's structure and ground state.", "The crystal lies 87 meV per atom above another structure of this formula, a measured one (COD 9006671) in space group Fm-3m."], "on_the_method": {"known_error": "These bands' gap is far from HSE06's, which our tests don't cover, and a light band's mass can then be off by a factor of two or more."}}, "run_times": {"this_property": ["r²SCAN single point with band energies, 4 runs (8 atoms, 243 k-points): from 10 s (bands at 57 k-points) to 16 s (bands at 74 k-points) on 4 vCPUs (AMD EPYC), summing to 48 s.", "r²SCAN single point with band energies, 2 runs (8 atoms, 243 k-points, bands at 320 k-points): 9 to 13 s each on 16 vCPUs (AMD EPYC).", "BoltzTraP2, band interpolation and Boltzmann transport (8 atoms, 8 bands, 219 irreducible k-points): 24 s on 4 vCPUs (AMD EPYC).", "Together these used 11 vCPU-minutes."]}}